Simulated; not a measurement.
{"formula": "FrOs2O6", "space_group": "Fd-3m", "property": "relaxed structure and formation energy", "method": {"name": "r²SCAN", "program": "dft", "known_error": "On oxides and halides in our tests, it missed measured formation enthalpies by 0.07 eV per atom and volumes by 1% on average."}, "notes": ["A learned potential took the relaxation's first steps, and DFT finished it. No distortion of lower symmetry was looked for, except any that an order of spins or orbitals brings, so the crystal may be unstable against one.", "The values with spin–orbit coupling rest on a further run, with no atom moved and the spins started along c. All the others leave it out.", "The hull is built from a list of measured and predicted phases of these elements, in the same method. Most of those were relaxed by a learned potential and then loosely by DFT, which in a few left the potential's cell as it was.", "The formation energy is relative to bcc Fr (a calculated form, as the solid has never been made), hcp Os and O₂ molecules.", "Rough estimates, from structures that learned potentials relaxed, put some other structures of this formula higher, and DFT didn't calculate them.", "Nearly all the compounds of Fr from which the hull is built are copies of like elements' compounds, so a missing competing phase is likelier than usual.", "Francium has no stable isotope, so this crystal is radioactive.", "Without a U, r²SCAN can turn an insulating oxide or halide with moments into a metal.", "The magnetic orders were compared without spin–orbit coupling, which is strong on Os, and can change which is lowest.", "r²SCAN can give a metal moments that are too large, or that the real one lacks, and can choose the wrong order."], "caution": "Some of these results are doubtful; see the notes after them.", "structure": {"origin_choice": 2, "cell": {"a": 10.179}, "sites": [["Fr", "8a", 0.125, 0.125, 0.125], ["Os", "16d", 0.5, 0.5, 0.5], ["O", "48f", 0.4363, 0.125, 0.125]], "relaxed_in": "r²SCAN", "before_relaxation": {"source": "a guess, made by putting other elements into another crystal's structure, with its cell estimated from like compounds, by learned potentials and a fit to DFT's volumes", "space_group": "Fd-3m", "origin_choice": 2, "cell": {"a": 10.218}, "sites": [["Fr", "8a", 0.125, 0.125, 0.125], ["Os", "16d", 0.5, 0.5, 0.5], ["O", "48f", 0.4364, 0.125, 0.125]]}}, "values": {"formation_energy_eV_per_atom": -1.343, "energy_above_hull_meV_per_atom": 0, "band_gap_eV": 0.0, "states_at_fermi_level_per_eV_per_atom": 0.27, "unenhanced_sommerfeld_coefficient_mJ_per_K2_per_mol_of_atoms": 0.64, "density_g_per_cm3": 8.81, "volume_Å3_per_atom": 14.65, "magnetic_order": "antiferromagnetic", "kind_of_order_is_decided_in_this_method": true, "net_moment_μB_per_formula_unit": 0.0, "formation_energy_with_spin_orbit_eV_per_atom": -1.353, "band_gap_with_spin_orbit_eV": 0.0, "states_at_fermi_level_with_spin_orbit_per_eV_per_atom": 0.34, "dimensions_of_bonding": 3, "is_polar": false, "nearest_neighbours_Å": {"Os–O": 1.91, "Fr–O": 3.17}, "neighbours": {"Fr": "18 O (6 at 3.17 and 12 at 3.65 Å)", "Os": "6 O at 1.91 Å [OsO₆ octahedron]", "O": "2 Os at 1.91 Å (140° apart) and 3 Fr (1 at 3.17 and 2 at 3.65 Å)"}, "shortest_distances_of_other_pairs_Å": {"Os–Os": 3.6}, "lowest_mixture_of_other_formulas": [{"formula": "Os2O5", "space_group": "C2/c", "share_of_atoms": 0.518, "formation_energy_eV_per_atom": -1.088, "structure_is_from": "OQMD"}, {"formula": "Fr3Os2O8", "space_group": "R-3m", "share_of_atoms": 0.481, "formation_energy_eV_per_atom": -1.448, "structure_is_by_analogy": true}], "energy_above_that_mixture_meV_per_atom": -82}, "notes_on_the_results": {"notes": ["The states at the Fermi level are averaged over about 0.1 eV. Its bands overlap so little that this average may be what gives it most of them, so they and the Sommerfeld coefficient are only rough.", "Through its 6 O, Os shares corners with 6 Os (Os–O–Os 140°). That count leaves out Fr.", "The relaxed crystal is itself among the listed phases, one built by analogy with a form of CsOs₂O₆.", "In its magnetic order, a distortion shifts atoms by up to 0.07 Å, which is averaged out in the structure that is given.", "It has no gap, as the valence and conduction bands overlap, by at least 0.18 eV.", "With spin–orbit coupling it has no gap, as the valence and conduction bands overlap by at least 0.11 eV. Without it there is none, as they overlap by at least 0.18 eV. The two overlaps come from different k-points, so a change in them needn't all be the coupling's."]}, "run_times": {"relaxation_and_ground_state": ["The learned potential PET-MAD, first guess at the structure, which DFT may not use (18 atoms): 8 s on 4 vCPUs (Intel Xeon).", "r²SCAN single point, 8 runs: from 11 s (18 atoms, 128 k-points, light settings) to 3.2 min (18 atoms, 5×5×5 k-mesh, spin-polarised, light settings) on 4 vCPUs (Intel Xeon), summing to 8.8 min.", "r²SCAN single point, 4 runs (spin-polarised): from 17 s (18 atoms, 5×5×5 k-mesh, light settings) to 3.8 min (36 atoms, 245 k-points) on 16 vCPUs (Intel Xeon), summing to 5.3 min.", "r²SCAN relaxation, 6 runs: from 18 s (18 atoms, 6×6×6 k-mesh, 5 steps) to 3.4 min (36 atoms, 72 k-points, spin-polarised, 7 steps) on 16 vCPUs, summing to 9.0 min.", "r²SCAN single point with band energies, 3 runs (36 atoms, 245 k-points, spin-polarised): from 2.5 min (bands at 11 k-points) to 4.9 min (bands at 66 k-points) on 16 vCPUs (Intel Xeon), summing to 11 min.", "r²SCAN single point with density of states (36 atoms, 32 k-points, 256-point k-mesh for the density of states, spin-polarised): 97 s on 16 vCPUs (Intel Xeon).", "r²SCAN+SOC single point with density of states (36 atoms, 32 k-points, 256-point k-mesh for the density of states): 18 min on 16 vCPUs (Intel Xeon).", "r²SCAN+SOC single point with band energies (36 atoms, 32 k-points, bands at 11 k-points): 6.8 min on 16 vCPUs (AMD EPYC).", "Together these used 14 vCPU-hours."]}}